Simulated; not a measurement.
{"material": "BaPd2As2", "space_group": "P4/mmm (123)", "method": "Plane-wave PAW DFT in our DFT code, on a perfect, fully ordered crystal, which may really be disordered, or stable only at another pressure or temperature. The main method, r²SCAN, relaxed it at 0 K within its space group, and searched its primitive cell for a lower electronic or magnetic state. Its Fermi surface is in r²SCAN, PBEsol, LAK (the meta-GGA of Lebeda, Aschebrock and Kümmel), HSE06 and r²SCAN with spin–orbit coupling, all from that structure and any moments, with no further search. Spin–orbit coupling is left out unless it's named. The interpolated bands were cut into sheets at a row of energies, for a thermal mean at 295 K, and Chambers's formula was summed over the electrons' semiclassical orbits on them, without magnetic breakdown. Except in any section on phonons, the scattering isn't calculated. Every state is assumed to have either the same mean free path λ or the same relaxation time, whose size then cancels from the weak-field Hall coefficient. In PBEsol the sheets are the program's coarser ones, since the run with the usual ones failed. The Hall tensors for assumed scattering in PBEsol, at 295 K, and any bands' parts of them, come instead from further runs, in which our own code summed the weak-field limit of Chambers's formula over the sheets' triangles, with no orbits. Those sheets were cut at the usual accuracy, though in PBEsol without the program's optional refinement.", "definitions": "The Hall tensor R is that of E = (R B) × J, and is negative for electrons. Its mean is a third of its trace. The Hall density is 1/|eR|, from that mean, and counts the carriers only for a single round pocket. ρλ is the resistivity times an equal path, and its mean is that of the mean conductivity. The Hall mobility is the size of the mean R over the mean resistivity, so in an anisotropic metal it mixes directions. It's left out where the anisotropy is extreme, or puts it above the mobility for every choice of axes. The ballistic conductance is per area of the named plane. x lies along a, y in the plane of a and b, and z at right angles to both.", "tests": "Our tests, as shares of a Hall tensor's largest component (or of 0.5e-10 m³/C, if that is more), for assumed scattering: in the main method, finer meshes and sheets moved about 4,000 metals' tensors at 0 K by a median 0.3%, about one in 100 by over 10%, and the worst by 56%. Our own sum over the triangles stands in for the orbits where the usual sheets failed, where ρλ differs over tenfold between directions, or where the tensors at 0 and 295 K lie very far apart. In PBEsol, VASP with BoltzTraP2 repeated 131 cells of up to 8 atoms within a median 2.5% for equal paths and 5% for equal times, though a tenth were over about 20% off, and the worst 73%. The finer settings moved the mean transverse magnetoresistance at 100 T nm by a median 0.3% of itself and up to 20%, where it's over 0.001%. HSE06's k-mesh is twice as coarse as the others', and neither it nor the phonons' meshes were tested.", "lab_check": "Our Hall coefficients missed their lab check, which was fixed beforehand for equal paths. In 15 nonmagnetic compounds at room temperature, two of them silicides and none an aluminide, the main method's differed from the measured ones by a median 59%, with one sign wrong, and 5 of 14 elements' signs were wrong too. For equal times the compounds' differed by 57%, with no sign wrong. With the phonons' own scattering they differed by 39%, with no sign wrong, in the 14 that gave a value. Most of the measurements are of films or were read off figures, and three doubtful ones were left out. Other studies of three of our worst misses, which we looked for only afterwards, differ from those used by up to tenfold and lie nearer to ours, so these figures may overstate our errors up to twofold.", "doubts": ["Some of these results are doubtful; see the notes after them."], "with_the_phonons'_scattering": "Its phonons weren't calculated, so its stability is unchecked too.", "Hall_coefficient_at_295_K_for_assumed_scattering_1e-10_m3_C": {"r²SCAN": {"equal_mean_free_paths": {"field along a": 2.21, "field along c": -0.191, "mean": 1.41}, "equal_relaxation_times": {"field along a": 2.51, "field along c": -0.659, "mean": 1.45}}, "PBEsol": {"equal_mean_free_paths": {"field along a": 2.26, "field along c": -0.566, "mean": 1.32}, "equal_relaxation_times": {"field along a": 1.88, "field along c": -1.42, "mean": 0.78}}, "LAK": {"equal_mean_free_paths": {"field along a": 2.11, "field along c": -0.197, "mean": 1.34}, "equal_relaxation_times": {"field along a": 2.78, "field along c": -0.629, "mean": 1.64}}, "HSE06": {"equal_mean_free_paths": {"field along a": 3.11, "field along c": -0.382, "mean": 1.95}, "equal_relaxation_times": {"field along a": 3.44, "field along c": -0.495, "mean": 2.13}}, "r²SCAN with spin–orbit coupling": {"equal_mean_free_paths": {"field along a": 2.45, "field along c": 0.056, "mean": 1.65}, "equal_relaxation_times": {"field along a": 2.5, "field along c": -0.437, "mean": 1.52}}}, "its_mean_for_equal_paths": {"sign": "All 5 methods with a value have it positive, though they share that assumption.", "range_across_methods_1e-10_m3_C": 0.63, "as_percent_of_their_mean_size": 41.0}, "from_that_mean": {"r²SCAN": {"sign": "as of holes", "Hall_density_1e22_per_cm3": 4.42, "Hall_density_per_atom": 0.984, "Hall_mobility_for_each_nm_of_path_cm2_V_s": 0.63}, "PBEsol": {"sign": "as of holes", "Hall_density_1e22_per_cm3": 4.73, "Hall_density_per_atom": 1.05, "Hall_mobility_for_each_nm_of_path_cm2_V_s": 0.621}, "LAK": {"sign": "as of holes", "Hall_density_1e22_per_cm3": 4.65, "Hall_density_per_atom": 1.04, "Hall_mobility_for_each_nm_of_path_cm2_V_s": 0.592}, "HSE06": {"sign": "as of holes", "Hall_density_1e22_per_cm3": 3.2, "Hall_density_per_atom": 0.714, "Hall_mobility_for_each_nm_of_path_cm2_V_s": 0.855}, "r²SCAN with spin–orbit coupling": {"sign": "as of holes", "Hall_density_1e22_per_cm3": 3.77, "Hall_density_per_atom": 0.841, "Hall_mobility_for_each_nm_of_path_cm2_V_s": 0.738}}, "by_band_in_r²SCAN_for_equal_paths": {"about": "The bands near the Fermi level, upwards in energy, but for those with next to no part. Two that a screw axis sticks together on a face of the zone count as one.", "bands": [{"percent_of_the_conductivity": 53.0, "part_of_the_mean_Hall_coefficient_1e-10_m3_C": 3.2}, {"percent_of_the_conductivity": 47.0, "part_of_the_mean_Hall_coefficient_1e-10_m3_C": -1.79}]}, "magnetoresistance": {"about": "The rise of the resistivity in a field, in % and to no finer than 0.001, for equal paths. It depends only on the field times the path. A mean is over fields and currents along x, y and z. These values have no lab check.", "transverse_mean": {"r²SCAN": {"100 T nm": 0.72, "1000 T nm": 17.0}, "PBEsol": {"100 T nm": 1.2, "1000 T nm": 24.0}, "LAK": {"100 T nm": 0.7, "1000 T nm": 17.0}, "HSE06": {"100 T nm": 0.47, "1000 T nm": 14.0}, "r²SCAN with spin–orbit coupling": {"100 T nm": 0.68, "1000 T nm": 17.0}}, "longitudinal_mean": {"r²SCAN": {"100 T nm": 0.16, "1000 T nm": 3.1}, "PBEsol": {"100 T nm": 0.23, "1000 T nm": 3.7}, "LAK": {"100 T nm": 0.15, "1000 T nm": 3.1}, "HSE06": {"100 T nm": 0.14, "1000 T nm": 2.8}, "r²SCAN with spin–orbit coupling": {"100 T nm": 0.15, "1000 T nm": 3.0}}, "in_r²SCAN_at_100_T_nm": {"field along x": {"current along x": 0.16, "current along y": 0.31, "current along z": 1.3}, "field along y": {"current along x": 0.31, "current along y": 0.16, "current along z": 1.3}, "field along z": {"current along x": 0.57, "current along y": 0.57, "current along z": 0.16}}}, "Fermi_surface": {"r²SCAN": {"rho_lambda_1e-16_ohm_m2": {"along a": 19.0, "along c": 35.0, "mean": 22.4}, "mean_speed_1e5_m_s": 8.22, "ballistic_conductance_1e15_S_m2": {"(001)": 0.265, "(100)": 0.322, "(110)": 0.395, "(101)": 0.329, "(111)": 0.37}}, "PBEsol": {"rho_lambda_1e-16_ohm_m2": {"along a": 18.5, "along c": 30.2, "mean": 21.3}, "mean_speed_1e5_m_s": 7.52, "ballistic_conductance_1e15_S_m2": {"(001)": 0.293, "(100)": 0.336, "(110)": 0.41, "(101)": 0.348, "(111)": 0.385}}, "LAK": {"rho_lambda_1e-16_ohm_m2": {"along a": 19.1, "along c": 36.2, "mean": 22.7}, "mean_speed_1e5_m_s": 8.27, "ballistic_conductance_1e15_S_m2": {"(001)": 0.259, "(100)": 0.32, "(110)": 0.393, "(101)": 0.325, "(111)": 0.365}}, "HSE06": {"rho_lambda_1e-16_ohm_m2": {"along a": 19.5, "along c": 34.2, "mean": 22.8}, "mean_speed_1e5_m_s": 9.87, "ballistic_conductance_1e15_S_m2": {"(001)": 0.267, "(100)": 0.312, "(110)": 0.387, "(101)": 0.325, "(111)": 0.363}}, "r²SCAN with spin–orbit coupling": {"rho_lambda_1e-16_ohm_m2": {"along a": 19.0, "along c": 34.7, "mean": 22.4}, "mean_speed_1e5_m_s": 8.04, "ballistic_conductance_1e15_S_m2": {"(001)": 0.266, "(100)": 0.322, "(110)": 0.395, "(101)": 0.33, "(111)": 0.37}}}, "at_0_K": {"Hall_coefficient_1e-10_m3_C": {"r²SCAN": {"equal_mean_free_paths": {"field along a": 2.99, "field along c": -0.221, "mean": 1.92}, "equal_relaxation_times": {"field along a": 2.5, "field along c": -0.66, "mean": 1.45}}}, "largest_change_of_a_component_with_finer_meshes_and_sheets_in_r²SCAN": {"equal_mean_free_paths": {"1e-10_m3_C": 0.006, "percent_of_the_largest_component": 0.2}, "equal_relaxation_times": {"1e-10_m3_C": 0.011, "percent_of_the_largest_component": 0.4}}}, "copper_calculated_likewise": {"Hall_coefficient_at_295_K_1e-10_m3_C": {"with_the_phonons'_scattering": {"r²SCAN": -0.399, "PBEsol": -0.389, "RPBE": -0.477}, "equal_mean_free_paths": {"r²SCAN": -0.357, "PBEsol": -0.358, "LAK": -0.35, "HSE06": -0.375}, "equal_relaxation_times": {"r²SCAN": -0.452, "PBEsol": -0.453, "LAK": -0.444, "HSE06": -0.472}}, "transverse_magnetoresistance_at_100_T_nm_percent": {"r²SCAN": 0.027, "PBEsol": 0.027, "LAK": 0.027, "HSE06": 0.028}}, "structure_in_r²SCAN": {"conventional_cell": {"lengths_A": [4.3717, 4.3717, 5.828], "angles_deg": [90.0, 90.0, 90.0]}, "primitive_vectors_A": [[4.3717, 0.0, 0.0], [0.0, 4.3717, 0.0], [0.0, 0.0, 5.828]], "fractional_sites": [["Ba", 0.0, 0.0, 0.0], ["Pd", 0.0, 0.5, 0.5], ["Pd", 0.5, 0.0, 0.5], ["As", 0.5, 0.5, 0.273], ["As", 0.5, 0.5, 0.727]]}, "notes_on_the_results": {"doubts": ["In HSE06 the program warned of a possible lower state, with a gap or unpaired spins, though true metals can get that warning too. None was searched for."]}, "run_times": ["r²SCAN relaxation of the crystal, with a search for lower electronic states, in our DFT code (5 atoms): 148 s on 32 vCPUs (Intel Xeon).", "r²SCAN Fermi sheets at 295 K, with their orbits in a magnetic field, in our DFT code (5 atoms): 151 s on 16 vCPUs (AMD EPYC).", "r²SCAN Fermi sheets at 0 K, with their orbits in a magnetic field, in our DFT code, 2 runs (5 atoms): 45 to 98 s each on 16 vCPUs (Intel Xeon).", "PBEsol Fermi sheets at 295 K, with their orbits in a magnetic field, in our DFT code, in which at least one calculation stopped for want of memory: 39 s on 16 vCPUs (Intel Xeon).", "PBEsol Fermi sheets at 295 K, with their orbits in a magnetic field, in our DFT code (5 atoms): 21 s on 16 vCPUs (AMD EPYC).", "LAK Fermi sheets at 295 K, with their orbits in a magnetic field, in our DFT code (5 atoms): 43 s on 16 vCPUs (AMD EPYC).", "HSE06 Fermi sheets at 295 K, with their orbits in a magnetic field, in our DFT code (5 atoms): 53 s on 16 vCPUs (Intel Xeon).", "r²SCAN with spin–orbit coupling Fermi sheets at 295 K, with their orbits in a magnetic field, in our DFT code (5 atoms): 367 s on 16 vCPUs (Intel Xeon).", "PBEsol Fermi sheets at 295 K, for the sum over their triangles, in our DFT code (5 atoms): 38 s on 16 vCPUs (Intel Xeon)."]}